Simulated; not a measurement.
{"formula": "Eu2SiS4", "space_group": "P2_1/m", "property": "barrier to an ion's migration", "of": {"ion": "Eu", "charge": 2, "mechanism": "vacancy", "path": "the easiest that leads in all three directions"}, "method": {"name": "r²SCAN in a supercell, on paths from nudged elastic bands in the learned potential PET-OMat", "program": "The DFT code, with UPET 0.3.1 and ASE 3.30 for the paths", "known_error": ""}, "notes": ["The barrier is the least energy, above the lowest form of one isolated vacancy, at which the hops that were found join into one network in three directions. The energy to make the vacancy, its binding to other defects, and zero-point motion are left out.", "The potential's own figures come from structures that the learned potential PET-OMat relaxed and DFT didn't. The potential was trained on PBE, and has no notion of charge.", "The limiting hop is that of DFT's path, and needn't be the one that sets the potential's own barrier.", "For such a defect a potential can be much farther from DFT than for a simple ion in a salt. PET-OMat takes no spins as input, and learned mostly from parallel ones.", "An element's sites are numbered in the order in which the structure lists them.", "The search follows a limited number of forms and hops, and can miss a lower path.", "Fixed settings of the search for hops, unless a run says otherwise: BFGS relaxes the defect's forms to 0.015 eV/Å or for 150 steps, whichever comes first. Each hop is first relaxed halfway along, in up to 5 of the roomiest ways past the atoms in between. Only hops that may bear on a barrier, and a few more, get a band, by one of those ways. Another way gets one only if its middle lies below that band's top, so a lower way can be missed. A band starts with 5 to 9 images between its ends, and has springs of 1 eV/Å² and the improved tangent. FIRE moves it to 0.3 eV/Å or for 25 steps, and then, with its top image climbing and looser limits for the others, to 0.04 eV/Å or for 80 steps. A band that passes a resting place is split there. A top image that hasn't settled is then moved on its own, by BFGS. A hop is given up if its ends relax to other places, if over 0.12 eV/Å is left on its top image, or if an atom jumps over 2.2 Å between images. In a larger cell BFGS relaxes each form and saddle to 0.01 eV/Å or for 110 steps, with a saddle kept from moving along its unstable mode, or along its band if none is found. It counts as lost there if its fastest atom's distance to one of its 4 nearest neighbours changes by over 0.3 Å. Any band still running 120 minutes into the search is stopped, and so is any relaxation at 180 minutes.", "Fixed settings of the denser bands in PET-OMat: up to 12 hops that still have no saddle, and may decide the easiest path or the barrier that was asked for, get such bands from two starts, and keep the lower. Those have 7 to 35 images between their ends, whatever number the run has set, and springs of 5 eV/Å². FIRE moves them whole for up to 250 steps, and only then do their top images climb, by BFGS. They are given up 220 minutes into the search, and in this potential the search's other two limits on time are 180 minutes longer than usual.", "Fixed settings of DFT's correction of a hop: it takes up to 10 quasi-Newton steps, which start from the potential's force constants and move no atom over 0.2 Å. They end once the next is predicted to change the energy by under 0.02 eV, or 0.06 after the last that is allowed, and that change is added. A saddle whose first forces reach 0.15 eV/Å (rms) is also tested by a step off it, if any step is left.", "The remaining notes are on the crystal's structure and ground state.", "r²SCAN can make the volume of a compound of divalent Eu 5% too small.", "r²SCAN puts europium's filled 4f states too high, so the real gap may be much wider than r²SCAN's.", "r²SCAN can choose the wrong magnetic order, or give one to a crystal that really has none."], "caution": "Some of these results are doubtful; see the notes after them.", "values": {"barrier_in_all_three_directions_eV": 1.69, "hops_calculated_in_DFT": [{"between": "Eu2 and Eu1", "length_Å": 4.1, "direction": "in the ac plane", "saddle_above_the_lowest_form_eV": 1.42}, {"between": "Eu2 and Eu1", "length_Å": 4.01, "direction": "in the ac plane", "saddle_above_the_lowest_form_eV": 1.59}, {"between": "Eu1 and Eu1", "length_Å": 4.26, "saddle_above_the_lowest_form_eV": 1.69}, {"between": "Eu2 and Eu2", "length_Å": 4.72, "saddle_above_the_lowest_form_eV": 1.72}], "neighbours_of_the_moving_ion": {"at_the_limiting_saddle": "4 S at 2.71 to 3.14 Å and 2 Si at 3.23 to 3.38 Å", "nearest_other_atom_there": "S at 3.27 Å", "nearest_S_there_had_they_not_moved": "1.96 to 3.38 Å", "nearest_S_when_it_is_on_its_lattice_site": "6 at 2.92 to 3.06 Å"}, "by_the_learned_potential_alone": {"barrier_in_all_three_directions_without_size_correction_eV": 1.48, "energies_along_the_limiting_hop_without_size_correction_eV": [0.33, 0.49, 0.82, 1.25, 1.49, 1.2, 0.77, 0.5, 0.33], "limiting_hop_bows_by_Å": 0.5}}, "structure": {"cell": {"a": 6.547, "b": 6.584, "c": 8.09, "beta": 108.09}, "sites": [["Eu", "2e", 0.2175, 0.25, 0.0503], ["Eu", "2e", 0.2713, 0.25, 0.5693], ["Si", "2e", 0.7762, 0.25, 0.2012], ["S", "2e", 0.5821, 0.25, 0.3685], ["S", "2e", 0.6067, 0.25, 0.9317], ["S", "4f", 0.009, -0.0003, 0.7391]], "relaxed_in": "r²SCAN", "starting_structure": "a measured one from the Crystallography Open Database"}, "ground_state": {"method": "r²SCAN", "program": "dft", "energy_above_hull_meV_per_atom": 0, "magnetic_order": "ferromagnetic"}, "notes_on_the_results": {"notes": ["The supercell has 56 atoms and repeats every 10.9 Å, with the crystal's lattice held. The vacancy is made by removing Eu²⁺, against a uniform background charge, so no polaron goes with it. The crystal's gap is too narrow to tell whether the vacancy keeps that charge, or passes some of it to the bands.", "In PET-OMat the perfect supercell is slightly unstable: relaxed from small random shifts, its atoms end up to 0.21 Å from their sites, and its energy falls by 1.4 meV per atom, or 0.08 eV in all. The hops are those of the distorted supercell, with one of each kind standing for the rest.", "As the potential relaxes it in this supercell, without DFT, the vacancy is lowest at Eu2. It is 0.32 eV higher at Eu1.", "The path also needs 1 other kind of hop, with a lower saddle, which this calculation left to the potential.", "The barrier isn't corrected for the strain between the defect and its periodic copies, which is often worth 0.1 eV. The potential's correction, from a cell of 280 atoms (18.6 Å), wasn't applied, since not every form and saddle could be followed into that cell. With the larger cell's energies, the potential's own barrier would go from 1.48 to 1.40 eV. No elastic band was run there, and its forms and saddles were only relaxed again, so one of them may have turned into another. By a sum over point charges, the charge's interaction with its copies makes the barrier too high by about 0.8 eV divided by the static permittivity, which wasn't calculated.", "The supercell's net moment is 105.0 μB with the vacancy at rest, and 105.0 at the saddle, where the moving Eu has 6.8. Each was started from one pattern of spins, and other states of the spins or orbitals, which weren't searched, could shift the barrier.", "On the potential's vacancy and saddle, r²SCAN found forces of 0.18 eV/Å (rms). Relaxing them in r²SCAN moved atoms by up to 0.09 Å. That took 1 step for the vacancy and 1 step for the saddle.", "Of 10 candidate hops, the potential has a finished band for 6. With no correction for the cell's size, it has the limiting hop's top at 1.49 eV. The lowest hops that this calculation left to the potential are one from Eu2 to Eu2, of 4.81 Å, with its top at 1.05 eV; one from Eu2 to Eu1, of 5.01 Å, at 1.57 eV. Those with no finished band include one from Eu2 to Eu1, of 6.21 Å along [201], whose roughly relaxed middle lies at 2.22 eV.", "The easiest path, which crosses the crystal along b, takes 1.13 eV, by a calculation that rests partly on structures which only the potential relaxed.", "In the supercell the potential has 1.05 eV for the saddle that limits its own easiest path, and on the same structures, with no atom moved, a second potential, MACE-MPA-0, has 1.01 eV."]}, "run_times": {"this_property": ["The learned potential PET-OMat, relaxations and nudged elastic bands for a vacancy's hops, then single points of the smaller cell in MACE-MPA-0 (55 atoms, at least 6 paths, minima and saddles relaxed again with 279 atoms): 5.2 min on 16 vCPUs (AMD EPYC).", "The learned potential PET-OMat, finite-difference Hessian to precondition DFT's steps, 5 runs (55 atoms): 24 to 42 s each on 4 vCPUs (AMD EPYC), summing to 2.4 min.", "r²SCAN single point, 14 runs (55 atoms, 4 k-points, spin-polarised, charged cell): 21 to 50 s each on 16 vCPUs, summing to 7.0 min.", "Together these used 3.4 vCPU-hours."]}}